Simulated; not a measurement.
{"formula": "Mo3Ni2N", "space_group": "P4_132", "property": "Bader charges", "method": {"name": "r²SCAN, with Bader's analysis of the density", "program": "our DFT code", "known_error": "In our tests on over 100 crystals, our DFT code's and VASP's mean charges of an element differed by 0.01 e in the median, and by about 0.3 e at most, in perchlorates, where our DFT code's match a calculation with all the electrons."}, "notes": ["A Bader charge is not an oxidation state: in a salt it's usually smaller, and in an alloy it also counts how the atoms share the space.", "Our own script averages the atoms' charges, and gives any maximum of the density on a bond between two like atoms of a non-metal or metalloid to those atoms.", "Electrons between the atoms, as in an electride, count as an atom's unless the density has a maximum there."], "caution": "The crystal's structure or ground state is in some doubt; see the notes after the results.", "values": {"mean_charges_e": {"Mo": 0.79, "Ni": -0.43, "N": -1.53}, "mean_basin_volumes_Å3": {"Mo": 13.2, "Ni": 12.3, "N": 8.2}}, "structure": {"cell": {"a": 6.609}, "sites": [["Mo", "12d", 0.125, 0.2003, 0.4503], ["Ni", "8c", 0.0666, 0.0666, 0.0666], ["N", "4a", 0.375, 0.375, 0.375]], "relaxed_in": "r²SCAN", "starting_structure": "a measured one from the Crystallography Open Database"}, "ground_state": {"method": "r²SCAN", "program": "our DFT code", "energy_above_hull_meV_per_atom": 0, "magnetic_order": "none"}, "notes_on_the_results": {"notes": ["The remaining notes are on the crystal's structure and ground state.", "Learned potentials relaxed some other structures of this formula and put them higher, and DFT didn't calculate them, so one may still be lower."]}, "run_times": {"this_property": ["Our DFT code, r²SCAN single point with Bader charges (24 atoms, 500 k-points): 31 s on 16 vCPUs (AMD EPYC)."]}}